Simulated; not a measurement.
{"material": "Pt(111) on Ca-ended CaZrO₃(010) (orthorhombic perovskite structure)", "family": "metal films on oxides and halides", "design": {"metal": "Pt(111)", "substrate": "CaZrO3(010):Ca"}, "interface": "Pt(111) on Ca-ended CaZrO₃(010) (orthorhombic perovskite structure)", "metal_structure": "fcc", "model": "A clean film on a clean face, at 0 K. It is strained to a common cell with at least six of its atoms to a layer, and never to a smaller one or a multiple of that, even where the two lattices match, so it usually meets the face at many different sites. The work of adhesion is the work to part them, or twice the metal's surface energy if that is less. The contact angle follows from it by the Young–Dupré equation.", "method": "r²SCAN+rVV10 with PAW at 450 eV, in the DFT code. The learned potential PET-MAD searched for the face's reconstruction and the film's placing, and DFT relaxed the lowest that it found, with the ceramic's lower half held and the film's outer layers rigid. There is no dipole correction. Each material's crystal and surface energy, and an insulator's band edges, were calculated once beforehand, and aren't among this design's timed runs.", "check_against_measurements": {"summary": "The work of adhesion was compared with published wetting, mostly read at second hand (Harding 1970, Ogino 1973, Li 1992, Gladkikh 2015, and others). Nearly all is of liquid drops, whose works were divided by 0.78, the median ratio of the liquids' measured tensions to the calculated surface energies. On 46 pairs, changes were 0.73 J/m² off, against 0.84 for predicting none, but changes of substrate alone were no better than predicting none, and Fe, Co and Ni on silica came out about 1 J/m² too low. So the least change is supported only for a change of metal. A single contact angle, fitted to all pairs, does better, at 0.60. Pairs that reacted in the laboratory were left out, though some are allowed here, such as Ti on MgO. The angle was not scored, and the height and the barrier are unchecked. Three pairs that were found later, on Y₂O₃ and BaTiO₃, were missed by 0.4 to 0.6 J/m², and leave those figures nearly as they are. Only 16 of the listed crystals were compared, so the rest are unchecked, as are films of Sb, Bi and compounds.", "properties": {"work of adhesion": {"bar": "missed, with an error in a change of 0.73 J/m² where at most 0.45 was allowed, and 73% of signs right where 80% were needed", "least_change_taken_as_resolved": "0.8 J/m²"}}, "failed": {"a work of adhesion's change between two substrates": "an error in a change of 0.68 J/m², against a bar of 0.45 and 0.60 for predicting no change"}}, "warnings": ["This face's ending names its highest atoms, or an ionic crystal's highest cation, which needn't make up its whole outer plane."], "work_of_adhesion_J_per_m2": 1.36, "work_to_part_J_per_m2": 1.36, "work_to_part_before_sides_relax_J_per_m2": 1.7, "work_to_part_by_PET_MAD_J_per_m2": 0.97, "given_back_as_sides_relax_J_per_m2": {"film": 0.19, "ceramic": 0.15}, "contact_angle_degrees": 111, "metal_surface_energy_J_per_m2": 2.1, "ceramic_surface_energy_mean_of_both_faces_J_per_m2": 1.48, "first_layer_above_highest_ceramic_atom_angstrom": 2.33, "first_layer_to_nearest_ceramic_atom": {"Pt–Ca": {"least_angstrom": 2.77, "mean_angstrom": 3.02, "film_atoms": 14, "film_atoms_near_the_least": 10, "near_means_within_angstrom": 0.35}, "Pt–O": {"least_angstrom": 2.12, "mean_angstrom": 2.94, "film_atoms": 14, "film_atoms_near_the_least": 5, "near_means_within_angstrom": 0.35}, "Pt–Zr": {"least_angstrom": 4.15, "mean_angstrom": 4.61, "film_atoms": 14, "film_atoms_near_the_least": 5, "near_means_within_angstrom": 0.35}}, "in_the_top_angstrom_of_a_cell_of_the_bare_face": "2 O and 2 Ca", "area_angstrom2": 96.1, "film_principal_strains": [0.058, -0.028], "angle_as_laid_between_film_shortest_in_plane_bond_and_face_shortest_repeat_degrees": 0.0, "k_mesh": [5, 2, 1], "electron_barrier_with_HSE06_edges_eV": 2.61, "ceramic_HSE06_gap_on_its_mesh_eV": 5.66, "barrier_range_over_the_middle_atoms_eV": 0.24, "barrier_definition": "The bulk's HSE06 conduction edge, lined up on the electrostatic potential at the slab's middle atoms, less the slab's r²SCAN+rVV10 Fermi level. The range is the span of those atoms' line-ups. That span is between single sites of a thin, relaxed slab, and isn't the mean's error. In 173 test designs the innermost atoms alone moved the mean by at most about 0.25 eV.", "bulk_HSE06_and_r2SCAN_edges_seconds_on_16_CPUs": 69, "crystals": ["CaZrO₃ is indexed in Pnma, with a = 5.755 Å, b = 7.991 Å, c = 5.565 Å, as DFT relaxed it. It started from the Crystallography Open Database's entry 1532747, which PET-MAD relaxed first."], "structure_relaxed_by_PET_MAD": {"cell_angstrom": [[5.565, 0.0, 0.0], [0.0, 17.266, 0.0], [0.0, 0.0, 34.643]], "elements": ["Ca", "Ca", "Ca", "Ca", "Ca", "Ca", "O", "O", "O", "O", "O", "O", "O", "O", "O", "O", "O", "O", "Zr", "Zr", "Zr", "Zr", "Zr", "Zr", "O", "O", "O", "O", "O", "O", "Ca", "Ca", "Ca", "Ca", "Ca", "Ca", "O", "O", "O", "O", "O", "O", "O", "O", "O", "O", "O", "O", "Zr", "Zr", "Zr", "Zr", "Zr", "Zr", "O", "O", "O", "O", "O", "O", "Ca", "Ca", "Ca", "Ca", "Ca", "Ca", "O", "O", "O", "O", "O", "O", "O", "O", "O", "O", "O", "O", "Zr", "Zr", "Zr", "Zr", "Zr", "Zr", "O", "O", "O", "O", "O", "O", "Ca", "Ca", "Ca", "Ca", "Ca", "Ca", "O", "O", "O", "O", "O", "O", "O", "O", "O", "O", "O", "O", "Zr", "Zr", "Zr", "Zr", "Zr", "Zr", "O", "O", "O", "O", "O", "O", "Pt", "Pt", "Pt", "Pt", "Pt", "Pt", "Pt", "Pt", "Pt", "Pt", "Pt", "Pt", "Pt", "Pt", "Pt", "Pt", "Pt", "Pt", "Pt", "Pt", "Pt", "Pt", "Pt", "Pt", "Pt", "Pt", "Pt", "Pt", "Pt", "Pt", "Pt", "Pt", "Pt", "Pt", "Pt", "Pt", "Pt", "Pt", "Pt", "Pt", "Pt", "Pt", "Pt", "Pt", "Pt", "Pt", "Pt", "Pt", "Pt", "Pt", "Pt", "Pt", "Pt", "Pt", "Pt", "Pt"], "positions_angstrom": [[2.781, 16.928, 19.826], [2.757, 5.459, 19.726], [2.84, 11.197, 19.755], [5.545, 14.061, 19.797], [5.534, 2.523, 19.811], [5.561, 8.309, 19.742], [3.398, 14.666, 19.77], [3.298, 3.211, 19.93], [3.315, 8.828, 19.927], [5.111, 11.615, 19.946], [4.92, 0.315, 19.78], [4.992, 6.022, 19.926], [1.714, 12.625, 18.317], [1.701, 1.136, 18.346], [1.665, 6.898, 18.313], [1.057, 15.512, 18.316], [1.051, 4.005, 18.335], [1.088, 9.741, 18.294], [2.787, 14.397, 17.917], [2.767, 2.848, 17.935], [2.783, 8.609, 17.924], [-0.027, 17.252, 17.923], [-0.027, 5.721, 17.936], [0.033, 11.49, 17.915], [3.877, 16.114, 17.342], [3.809, 4.653, 17.49], [3.856, 10.371, 17.506], [4.489, 13.207, 17.467], [4.471, 1.779, 17.423], [4.488, 7.499, 17.472], [2.861, 11.81, 15.921], [2.845, 0.3, 15.871], [2.822, 6.035, 15.888], [5.493, 14.689, 15.916], [5.498, 3.16, 15.882], [5.514, 8.91, 15.902], [2.168, 14.109, 15.843], [2.189, 2.656, 15.892], [2.207, 8.373, 15.887], [0.608, 17.03, 15.848], [0.56, 5.507, 15.896], [0.598, 11.237, 15.886], [4.478, 13.236, 14.341], [4.466, 1.734, 14.324], [4.481, 7.491, 14.33], [3.863, 16.124, 14.304], [3.866, 4.614, 14.33], [3.874, 10.361, 14.346], [0.002, -0.01, 13.889], [-0.005, 5.753, 13.892], [0.005, 11.514, 13.893], [2.774, 14.384, 13.891], [2.779, 2.873, 13.888], [2.786, 8.635, 13.892], [1.1, 15.541, 13.396], [1.092, 4.032, 13.422], [1.098, 9.775, 13.421], [1.68, 12.652, 13.397], [1.681, 1.164, 13.41], [1.69, 6.898, 13.433], [2.706, 16.966, 11.866], [2.706, 5.455, 11.866], [2.706, 11.21, 11.866], [0.076, 14.088, 11.866], [0.076, 2.578, 11.866], [0.076, 8.333, 11.866], [3.387, 14.631, 11.866], [3.387, 3.12, 11.866], [3.387, 8.875, 11.866], [4.96, 11.753, 11.866], [4.96, 0.242, 11.866], [4.96, 5.998, 11.866], [1.654, 12.692, 10.366], [1.654, 1.182, 10.366], [1.654, 6.937, 10.366], [1.128, 15.57, 10.365], [1.128, 4.059, 10.365], [1.128, 9.814, 10.365], [2.785, 14.374, 9.888], [2.785, 2.863, 9.888], [2.785, 8.618, 9.888], [5.562, 17.251, 9.888], [5.562, 5.741, 9.888], [5.562, 11.496, 9.888], [3.899, 16.094, 9.385], [3.899, 4.584, 9.385], [3.899, 10.339, 9.385], [4.448, 13.217, 9.384], [4.448, 1.706, 9.384], [4.448, 7.461, 9.384], [2.939, 11.764, 7.749], [2.939, 0.254, 7.749], [2.939, 6.009, 7.749], [5.408, 14.642, 7.749], [5.408, 3.131, 7.749], [5.408, 8.887, 7.749], [2.148, 14.167, 7.872], [2.148, 2.656, 7.872], [2.148, 8.412, 7.872], [0.634, 17.045, 7.872], [0.634, 5.534, 7.872], [0.634, 11.289, 7.872], [4.364, 13.085, 6.319], [4.364, 1.574, 6.319], [4.364, 7.33, 6.319], [3.983, 15.962, 6.319], [3.983, 4.452, 6.319], [3.983, 10.207, 6.319], [0.129, 0.012, 5.963], [0.129, 5.768, 5.963], [0.129, 11.523, 5.963], [2.654, 14.4, 5.963], [2.654, 2.89, 5.963], [2.654, 8.645, 5.963], [1.073, 15.51, 5.5], [1.073, 3.999, 5.5], [1.073, 9.754, 5.5], [1.71, 12.632, 5.5], [1.71, 1.121, 5.5], [1.71, 6.876, 5.5], [6.027, 3.654, 22.449], [8.742, 3.434, 22.055], [7.478, 6.089, 22.416], [6.295, 8.632, 22.468], [10.3, 6.006, 22.066], [8.983, 8.457, 22.038], [8.108, 11.051, 22.538], [6.882, 13.538, 22.455], [10.932, 11.227, 22.041], [9.605, 13.554, 22.497], [8.371, 15.952, 22.556], [7.148, 1.137, 22.419], [11.176, 15.949, 22.455], [9.943, 1.057, 22.433], [5.803, 2.122, 24.682], [8.614, 2.168, 24.576], [7.409, 4.57, 24.661], [6.168, 7.009, 24.66], [10.143, 4.633, 24.536], [9.012, 7.093, 24.446], [7.744, 9.428, 24.674], [6.522, 11.856, 24.606], [10.487, 9.508, 24.56], [9.368, 11.949, 24.696], [8.181, 14.384, 24.738], [6.993, 16.9, 24.71], [10.984, 14.402, 24.699], [9.781, 16.908, 24.722], [5.618, 0.484, 26.876], [8.4, 0.484, 26.876], [7.208, 2.951, 26.876], [6.015, 5.417, 26.876], [9.99, 2.951, 26.876], [8.798, 5.417, 26.876], [7.605, 7.884, 26.876], [6.413, 10.35, 26.876], [10.388, 7.884, 26.876], [9.195, 10.35, 26.876], [8.003, 12.817, 26.876], [6.81, 15.284, 26.876], [10.785, 12.817, 26.876], [9.592, 15.284, 26.876], [5.883, 3.773, 29.142], [8.665, 3.773, 29.142], [7.473, 6.24, 29.142], [6.28, 8.706, 29.142], [10.255, 6.24, 29.142], [9.062, 8.706, 29.142], [7.87, 11.173, 29.142], [6.678, 13.639, 29.142], [10.652, 11.173, 29.142], [9.46, 13.639, 29.142], [8.268, 16.106, 29.142], [7.075, 1.306, 29.142], [11.05, 16.106, 29.142], [9.858, 1.306, 29.142]]}, "structure_relaxed_by_DFT": {"cell_angstrom": [[5.565, 0.0, 0.0], [0.0, 17.266, 0.0], [0.0, 0.0, 34.643]], "elements": ["Ca", "Ca", "Ca", "Ca", "Ca", "Ca", "O", "O", "O", "O", "O", "O", "O", "O", "O", "O", "O", "O", "Zr", "Zr", "Zr", "Zr", "Zr", "Zr", "O", "O", "O", "O", "O", "O", "Ca", "Ca", "Ca", "Ca", "Ca", "Ca", "O", "O", "O", "O", "O", "O", "O", "O", "O", "O", "O", "O", "Zr", "Zr", "Zr", "Zr", "Zr", "Zr", "O", "O", "O", "O", "O", "O", "Ca", "Ca", "Ca", "Ca", "Ca", "Ca", "O", "O", "O", "O", "O", "O", "O", "O", "O", "O", "O", "O", "Zr", "Zr", "Zr", "Zr", "Zr", "Zr", "O", "O", "O", "O", "O", "O", "Ca", "Ca", "Ca", "Ca", "Ca", "Ca", "O", "O", "O", "O", "O", "O", "O", "O", "O", "O", "O", "O", "Zr", "Zr", "Zr", "Zr", "Zr", "Zr", "O", "O", "O", "O", "O", "O", "Pt", "Pt", "Pt", "Pt", "Pt", "Pt", "Pt", "Pt", "Pt", "Pt", "Pt", "Pt", "Pt", "Pt", "Pt", "Pt", "Pt", "Pt", "Pt", "Pt", "Pt", "Pt", "Pt", "Pt", "Pt", "Pt", "Pt", "Pt", "Pt", "Pt", "Pt", "Pt", "Pt", "Pt", "Pt", "Pt", "Pt", "Pt", "Pt", "Pt", "Pt", "Pt", "Pt", "Pt", "Pt", "Pt", "Pt", "Pt", "Pt", "Pt", "Pt", "Pt", "Pt", "Pt", "Pt", "Pt"], "positions_angstrom": [[2.718, 16.926, 19.713], [2.786, 5.498, 19.647], [2.828, 11.183, 19.652], [5.542, 14.021, 19.728], [5.552, 2.624, 19.698], [5.576, 8.335, 19.636], [3.409, 14.681, 19.752], [3.336, 3.275, 19.863], [3.355, 8.81, 19.855], [5.076, 11.581, 19.877], [4.833, 0.454, 19.847], [5.003, 6.043, 19.856], [1.678, 12.683, 18.314], [1.646, 1.206, 18.359], [1.671, 6.938, 18.27], [1.047, 15.581, 18.357], [1.085, 4.068, 18.288], [1.133, 9.799, 18.269], [2.775, 14.41, 17.898], [2.773, 2.886, 17.89], [2.798, 8.624, 17.856], [-0.06, 17.295, 17.922], [-0.014, 5.758, 17.864], [0.022, 11.503, 17.861], [3.812, 16.206, 17.407], [3.82, 4.687, 17.439], [3.852, 10.41, 17.448], [4.486, 13.261, 17.454], [4.487, 1.824, 17.419], [4.52, 7.548, 17.418], [2.858, 11.835, 15.856], [2.816, 0.314, 15.831], [2.826, 6.055, 15.827], [5.489, 14.712, 15.871], [5.503, 3.183, 15.838], [5.523, 8.936, 15.823], [2.17, 14.158, 15.851], [2.19, 2.659, 15.879], [2.205, 8.386, 15.859], [0.557, 17.062, 15.897], [0.577, 5.522, 15.864], [0.606, 11.264, 15.863], [4.47, 13.241, 14.344], [4.468, 1.739, 14.319], [4.479, 7.491, 14.314], [3.868, 16.125, 14.323], [3.871, 4.612, 14.321], [3.877, 10.367, 14.332], [-0.01, 0.003, 13.877], [-0.005, 5.758, 13.861], [-0.001, 11.52, 13.866], [2.776, 14.393, 13.874], [2.783, 2.882, 13.867], [2.79, 8.639, 13.862], [1.082, 15.535, 13.433], [1.084, 4.016, 13.426], [1.084, 9.768, 13.431], [1.692, 12.65, 13.415], [1.696, 1.137, 13.443], [1.7, 6.891, 13.432], [2.706, 16.966, 11.866], [2.706, 5.455, 11.866], [2.706, 11.21, 11.866], [0.076, 14.088, 11.866], [0.076, 2.578, 11.866], [0.076, 8.333, 11.866], [3.387, 14.631, 11.866], [3.387, 3.12, 11.866], [3.387, 8.875, 11.866], [4.96, 11.753, 11.866], [4.96, 0.242, 11.866], [4.96, 5.998, 11.866], [1.654, 12.692, 10.366], [1.654, 1.182, 10.366], [1.654, 6.937, 10.366], [1.128, 15.57, 10.365], [1.128, 4.059, 10.365], [1.128, 9.814, 10.365], [2.785, 14.374, 9.888], [2.785, 2.863, 9.888], [2.785, 8.618, 9.888], [5.562, 17.251, 9.888], [5.562, 5.741, 9.888], [5.562, 11.496, 9.888], [3.899, 16.094, 9.385], [3.899, 4.584, 9.385], [3.899, 10.339, 9.385], [4.448, 13.217, 9.384], [4.448, 1.706, 9.384], [4.448, 7.461, 9.384], [2.939, 11.764, 7.749], [2.939, 0.254, 7.749], [2.939, 6.009, 7.749], [5.408, 14.642, 7.749], [5.408, 3.131, 7.749], [5.408, 8.887, 7.749], [2.148, 14.167, 7.872], [2.148, 2.656, 7.872], [2.148, 8.412, 7.872], [0.634, 17.045, 7.872], [0.634, 5.534, 7.872], [0.634, 11.289, 7.872], [4.364, 13.085, 6.319], [4.364, 1.574, 6.319], [4.364, 7.33, 6.319], [3.983, 15.962, 6.319], [3.983, 4.452, 6.319], [3.983, 10.207, 6.319], [0.129, 0.012, 5.963], [0.129, 5.768, 5.963], [0.129, 11.523, 5.963], [2.654, 14.4, 5.963], [2.654, 2.89, 5.963], [2.654, 8.645, 5.963], [1.073, 15.51, 5.5], [1.073, 3.999, 5.5], [1.073, 9.754, 5.5], [1.71, 12.632, 5.5], [1.71, 1.121, 5.5], [1.71, 6.876, 5.5], [6.091, 3.606, 22.322], [8.844, 3.415, 21.982], [7.618, 6.038, 22.322], [6.396, 8.516, 22.318], [10.438, 6.022, 21.989], [9.091, 8.482, 21.965], [7.967, 10.954, 22.376], [6.824, 13.391, 22.334], [10.784, 11.029, 21.97], [9.549, 13.431, 22.306], [8.423, 15.878, 22.372], [7.262, 1.106, 22.274], [11.225, 15.808, 22.311], [10.082, 0.921, 22.048], [5.823, 1.988, 24.462], [8.682, 2.053, 24.374], [7.45, 4.445, 24.485], [6.183, 6.892, 24.476], [10.17, 4.512, 24.374], [9.055, 7.003, 24.345], [7.774, 9.343, 24.505], [6.512, 11.78, 24.484], [10.514, 9.425, 24.346], [9.354, 11.843, 24.484], [8.17, 14.307, 24.539], [7.019, 16.806, 24.507], [10.958, 14.297, 24.517], [9.814, 16.839, 24.485], [5.599, 0.386, 26.662], [8.381, 0.386, 26.662], [7.189, 2.853, 26.662], [5.996, 5.32, 26.662], [9.971, 2.853, 26.662], [8.779, 5.32, 26.662], [7.586, 7.786, 26.662], [6.394, 10.253, 26.662], [10.369, 7.786, 26.662], [9.176, 10.253, 26.662], [7.984, 12.719, 26.662], [6.791, 15.186, 26.662], [10.766, 12.719, 26.662], [9.574, 15.186, 26.662], [5.864, 3.675, 28.929], [8.646, 3.675, 28.929], [7.454, 6.142, 28.929], [6.261, 8.608, 28.929], [10.236, 6.142, 28.929], [9.044, 8.608, 28.929], [7.851, 11.075, 28.929], [6.659, 13.541, 28.929], [10.634, 11.075, 28.929], [9.441, 13.541, 28.929], [8.249, 16.008, 28.929], [7.056, 1.208, 28.929], [11.031, 16.008, 28.929], [9.839, 1.208, 28.929]]}, "run_times": ["search of a film's placings with PET-MAD (176 atoms): 198 s on 16 vCPUs (AMD EPYC).", "r²SCAN+rVV10 relaxation of a slab, 5 runs (56 to 176 atoms): 96 to 1,640 s each on 16 vCPUs (AMD EPYC, Intel Xeon).", "r²SCAN+rVV10 levels of a slab (176 atoms): 278 s on 16 vCPUs (AMD EPYC)."]}